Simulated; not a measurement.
{"formula": "Ba8RhPd2Ag", "space_group": "P2/m", "property": "Bader charges", "method": {"name": "r²SCAN, with Bader's analysis of the density", "program": "our DFT code", "known_error": "In our tests on over 100 crystals, our DFT code's and VASP's mean charges of an element differed by 0.01 e in the median, and by about 0.3 e at most, in perchlorates, where our DFT code's match a calculation with all the electrons."}, "notes": ["Sites are numbered by element in the order of the structure's list, and are given only where an element's atoms differ by 0.05 e or more.", "A Bader charge is not an oxidation state: in a salt it's usually smaller, and in an alloy it also counts how the atoms share the space.", "Our own script averages the atoms' charges, and gives any maximum of the density on a bond between two like atoms of a non-metal or metalloid to those atoms.", "Electrons between the atoms, as in an electride, count as an atom's unless the density has a maximum there."], "structure": {"cell": {"a": 7.577, "b": 9.398, "c": 7.65, "beta": 90.47}, "sites": [["Ba", "2m", 0.2722, 0, 0.694], ["Ba", "2n", 0.2936, 0.5, 0.6724], ["Ba", "4o", 0.2185, 0.232, 0.1848], ["Rh", "1a", 0, 0, 0], ["Pd", "2l", 0.5, 0.2442, 0.5], ["Ag", "1b", 0, 0.5, 0]], "relaxed_in": "r²SCAN", "starting_structure": "a calculated one from the Alexandria database"}, "values": {"mean_charges_e": {"Ba": 0.88, "Rh": -2.02, "Pd": -1.75, "Ag": -1.52}, "charges_of_unlike_sites_e": {"Ba1": 0.85, "Ba2": 0.91, "Ba3": 0.88}, "mean_basin_volumes_Å3": {"Ba": 43.2, "Rh": 47.8, "Pd": 48.6, "Ag": 54.2}}, "ground_state": {"method": "r²SCAN", "program": "our DFT code", "energy_above_hull_meV_per_atom": 16, "magnetic_order": "none"}, "run_times": {"this_property": ["Our DFT code, r²SCAN single point with Bader charges (12 atoms, 160 k-points): 23 s on 16 vCPUs (AMD EPYC)."]}}